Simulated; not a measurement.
{"material": "amorphous SiO₂/largely crystalline HfO₂ with an oxide layer of 50% Dy and 50% P", "family": "dipole layers between amorphous silica and largely crystalline hafnia", "design": {"dopant": "Dy", "codopant": "P", "share": 50}, "added_cations_1e14_per_cm2": {"Dy": 3.63, "P": 3.63}, "method": "Learned potentials made this structure. NEP89 quenched the two films, and PET-MAD relaxed them, and then, with every mass set to 25 u, melted the middle of the stack at 5000 K, held it at 3200 K for 4.5 ps, cooled it to 1400 K in 9 ps and then to 100 K, and relaxed it. r²SCAN in our DFT code at 500 eV (PAW, Γ point, dipole correction) then relaxed it for up to 12 steps, towards 0.12 eV/Å. Atoms tagged 0 stayed where the potentials put them, and those tagged 2 moved as one body. The undoped stacks' and crystalline oxides' values were calculated beforehand in our DFT code, with the same PAW files. A threshold shift is the vacuum step of a blank, which is the same stack with a layer of HfO₂, less this stack's. The learned potential is poor for open 4f shells, so it melted Y in place of Dy, and only the DFT relaxation tells the two apart. There Dy is trivalent, with its 4f electrons held in the core, so their levels are left out of the gap. In trials with P alone, no chain of bonds joined the silica to the hafnia in 3 of 16 cells. The shift of such a cell is that of two separate faces with the oxide between them, and not of a bonded gate stack.", "check_against_measurements": "This method missed its check: for six elements, differences between mean shifts were 0.32 V off, where 0.25 was allowed and predicting no change gives 0.44. That supports a large change's direction, and not its size. The other quantities are unchecked. Measured with Dy alone, in other stacks: about −0.25 V from a 1 nm cap, of which an unknown share reached the interface (Van Elshocht et al., Journal of Vacuum Science and Technology B 27, 209, 2009). No measured shift was compared for P.", "limits": "There is no silicon channel, gate metal or fixed charge, and the layer was put at the interface by hand. The potentials have no explicit long-range electrostatics. PET-MAD's energies favour large dipoles more than r²SCAN's do, so it probably exaggerates differences between layers. The slab's free faces can set its gap. The melt's height is fixed by an assumed volume for each oxide, which the added thickness mostly repeats.", "note": "This is one small glass. Its step scatters from glass to glass by 0.6 to 1.2 V, depending on the layer, so only the mean of many is a prediction. A state's shares are as our DFT code divides it among the atoms, and another division would give other shares.", "caution": "Some of these results are doubtful; see the notes after them.", "zero_of_the_shifts": "The blank only adds HfO₂ to HfO₂, which should shift nothing, yet its vacuum step lies 0.26 ± 0.05 V from that of the stack with no layer, for an unknown cause. So the zero of these shifts is unsure by about that much, and those from the blank were mostly more negative than the measured ones. This layer's mean shift is negative from the blank and positive from the stack with no layer, so the calculation doesn't show which way it moves a threshold.", "threshold_shift_of_all_cells_V": {"mean": -0.204, "standard_error": 0.08, "cells": 128, "mean_from_the_stack_with_no_layer": 0.061}, "r2SCAN": {"vacuum_step_hafnia_less_silica_eV": -3.063, "slab_gap_eV": 2.671, "highest_filled_state_shares": {"O": 0.95, "Si": 0.03, "Hf": 0.0, "P": 0.0, "Dy": 0.02}, "lowest_empty_state_shares": {"O": 0.43, "Si": 0.0, "Hf": 0.56, "P": 0.0, "Dy": 0.0}, "threshold_shift_V": 1.438, "largest_force_left_eV_per_angstrom": 0.1, "dopants": {"Dy": {"effective_coordination_number": 5.12, "oxygen_bond_angstrom": 2.248, "share_of_its_oxygens_on_Si": 0.45, "share_of_its_oxygens_on_Hf": 0.6}, "P": {"effective_coordination_number": 3.94, "oxygen_bond_angstrom": 1.54, "share_of_its_oxygens_on_Si": 0.19, "share_of_its_oxygens_on_Hf": 0.81}}, "Si_O_Si_bridges": 41, "oxygens_on_one_Si": 14, "O_O_bonds": 0}, "structure_from_the_learned_potentials": {"cell_angstrom": [10.5, 10.5, 30.0], "elements": "O Si O O O O O O O O O O O Si Si Si O O Si Si O O O O Si Si O Si Si O Si O Si O O O O Si O Si Si O O O Si O O O O O Si O O O O O O O Si O Si O Si O O Si Si Si Si O O O O Hf O O O Hf O O O Hf O O Hf O O Hf Hf O O Hf O O O O Hf O O O O Hf Hf O Hf O Hf Hf O Hf O O O Hf O O Hf O O Hf O O O Hf Hf O Hf O O O O Hf Hf O O Hf O O O O O Hf O O O O O O P Dy O O O O O Dy O Dy P O O O Dy P P O O O", "tags": "100110001110111100110010000011100110110001111101011010011110000111001100121121222111221122211111122121222221211212221121221121112212211221112221111111111111111111111111", "positions_angstrom": [[6.138, 8.432, 13.099], [8.002, 7.991, 6.273], [7.133, 3.147, 7.644], [7.792, 6.732, 9.739], [2.588, 8.046, 9.602], [8.863, 3.274, 5.736], [6.727, 7.056, 5.886], [1.797, 2.548, 8.723], [1.255, 9.022, 11.822], [2.778, 8.537, 15.972], [5.88, 5.646, 13.349], [3.029, 1.208, 6.809], [9.622, 10.369, 12.288], [6.573, 9.875, 13.744], [0.158, 5.047, 11.439], [3.323, 7.522, 14.814], [7.755, 9.486, 5.611], [6.931, 1.698, 5.387], [6.091, 7.079, 13.989], [2.374, 2.014, 12.826], [6.109, 5.636, 8.019], [7.339, 0.576, 7.747], [0.882, 6.247, 10.629], [2.779, 5.827, 8.625], [5.842, 5.8, 6.432], [6.678, 1.872, 8.514], [9.803, 2.257, 8.192], [6.895, 0.259, 6.189], [4.044, 8.746, 9.657], [3.168, 8.299, 13.4], [2.774, 9.453, 12.315], [10.271, 7.116, 8.404], [10.006, 3.238, 6.873], [0.783, 4.825, 12.962], [6.252, 2.96, 12.376], [5.298, 10.439, 6.191], [5.954, 5.126, 10.563], [7.086, 1.771, 11.716], [10.113, 4.796, 7.319], [2.876, 5.554, 7.025], [8.895, 7.682, 9.062], [6.989, 1.764, 10.097], [0.234, 3.744, 10.442], [3.887, 9.523, 11.115], [10.146, 8.971, 11.664], [0.708, 1.974, 12.853], [8.03, 8.326, 7.858], [3.328, 5.988, 11.23], [1.516, 6.285, 6.44], [5.672, 10.31, 14.982], [10.056, 1.37, 11.912], [4.183, 9.732, 8.356], [6.764, 0.381, 12.492], [0.881, 2.665, 6.224], [4.234, 6.1, 6.301], [9.496, 8.676, 10.229], [2.611, 6.059, 14.856], [2.75, 0.414, 13.058], [2.392, 6.495, 10.055], [3.01, 3.944, 6.831], [10.464, 6.344, 6.98], [6.355, 4.455, 5.617], [4.367, 0.51, 7.394], [9.124, 5.356, 11.661], [0.105, 1.211, 10.394], [6.227, 6.294, 9.517], [2.219, 2.569, 7.143], [7.271, 3.165, 6.031], [0.362, 2.489, 9.444], [5.27, 7.659, 9.621], [9.401, 7.14, 5.974], [5.075, 1.674, 8.297], [6.235, 3.606, 16.325], [9.216, 10.161, 24.185], [1.824, 1.837, 18.514], [6.24, 8.947, 17.863], [5.716, 8.698, 22.792], [5.008, 2.98, 17.66], [2.216, 0.92, 22.605], [2.217, 3.446, 22.793], [7.466, 0.954, 24.561], [8.096, 3.026, 16.238], [4.951, 7.348, 15.136], [9.095, 3.956, 17.74], [7.465, 7.579, 23.081], [3.964, 6.205, 24.553], [9.371, 9.443, 17.127], [5.852, 1.497, 20.342], [2.216, 10.163, 24.186], [3.967, 9.013, 24.613], [9.214, 0.915, 22.602], [2.18, 8.219, 19.994], [0.469, 2.242, 20.979], [7.778, 6.987, 14.464], [7.908, 1.19, 16.796], [7.102, 7.23, 20.796], [7.908, 10.178, 18.081], [3.966, 0.955, 24.556], [2.216, 8.696, 22.794], [5.204, 6.29, 19.095], [5.717, 6.172, 22.6], [9.15, 6.777, 20.159], [3.966, 2.33, 23.086], [9.216, 3.441, 22.797], [5.716, 4.914, 24.182], [7.463, 3.765, 24.611], [3.964, 7.581, 23.083], [9.64, 10.207, 20.782], [7.465, 9.013, 24.608], [5.505, 8.516, 19.754], [8.086, 4.97, 20.381], [0.467, 3.762, 24.611], [7.507, 2.301, 21.064], [5.717, 10.164, 24.185], [9.218, 8.692, 22.793], [0.463, 6.203, 24.561], [2.098, 1.319, 20.425], [3.999, 7.843, 21.001], [9.219, 6.164, 22.601], [0.676, 8.963, 16.607], [2.21, 6.169, 22.603], [3.967, 3.764, 24.611], [3.942, 1.928, 20.896], [1.444, 4.47, 14.754], [0.466, 7.576, 23.087], [8.842, 8.795, 19.727], [6.141, 5.273, 20.688], [3.495, 1.725, 16.712], [0.467, 9.012, 24.613], [7.465, 6.206, 24.553], [1.126, 10.077, 20.468], [2.216, 4.913, 24.185], [7.465, 2.328, 23.087], [1.142, 8.343, 18.323], [5.935, 3.477, 19.396], [0.466, 2.327, 23.086], [5.716, 3.447, 22.791], [2.701, 3.088, 14.059], [6.574, 10.126, 20.244], [2.632, 6.418, 19.141], [5.719, 0.921, 22.604], [9.216, 4.912, 24.185], [0.464, 0.952, 24.557], [0.379, 5.378, 16.625], [0.387, 7.543, 20.957], [3.107, 2.636, 11.57], [8.835, 3.663, 14.615], [1.408, 0.374, 16.532], [10.019, 5.269, 17.854], [9.225, 3.164, 19.966], [3.687, 4.466, 18.105], [5.505, 1.143, 18.331], [8.659, 2.225, 12.037], [4.03, 4.842, 20.613], [9.375, 7.929, 12.739], [4.452, 4.352, 11.876], [3.746, 9.374, 19.025], [7.774, 4.493, 12.909], [1.95, 1.741, 16.96], [9.048, 0.922, 19.392], [10.085, 7.962, 15.078], [0.083, 5.034, 19.289], [4.527, 9.942, 16.806], [3.8, 5.486, 19.248], [8.87, 8.108, 14.191], [1.239, 2.889, 16.299], [9.115, 6.503, 18.097], [8.118, 9.454, 14.37]]}, "structure_after_r2SCAN": {"cell_angstrom": [10.5, 10.5, 30.0], "elements": "O Si O O O O O O O O O O O Si Si Si O O Si Si O O O O Si Si O Si Si O Si O Si O O O O Si O Si Si O O O Si O O O O O Si O O O O O O O Si O Si O Si O O Si Si Si Si O O O O Hf O O O Hf O O O Hf O O Hf O O Hf Hf O O Hf O O O O Hf O O O O Hf Hf O Hf O Hf Hf O Hf O O O Hf O O Hf O O Hf O O O Hf Hf O Hf O O O O Hf Hf O O Hf O O O O O Hf O O O O O O P Dy O O O O O Dy O Dy P O O O Dy P P O O O", "tags": "100110001110111100110010000011100110110001111101011010011110000111001100121121222111221122211111122121222221211212221121221121112212211221112221111111111111111111111111", "positions_angstrom": [[6.112, 8.372, 12.948], [8.002, 7.991, 6.273], [7.133, 3.147, 7.644], [7.785, 6.756, 9.749], [2.612, 8.063, 9.608], [8.863, 3.274, 5.736], [6.727, 7.056, 5.886], [1.797, 2.548, 8.723], [1.265, 9.051, 11.764], [2.779, 8.542, 15.826], [5.778, 5.61, 13.294], [3.029, 1.208, 6.809], [9.668, 10.389, 12.317], [6.547, 9.82, 13.573], [0.142, 5.089, 11.316], [3.348, 7.521, 14.689], [7.755, 9.486, 5.611], [6.931, 1.698, 5.387], [6.059, 7.046, 13.879], [2.379, 2.029, 12.718], [6.109, 5.636, 8.019], [7.339, 0.576, 7.747], [0.895, 6.296, 10.566], [2.779, 5.827, 8.625], [5.842, 5.8, 6.432], [6.678, 1.872, 8.514], [9.803, 2.257, 8.192], [6.895, 0.259, 6.189], [4.071, 8.751, 9.643], [3.193, 8.311, 13.29], [2.782, 9.486, 12.239], [10.271, 7.116, 8.404], [10.006, 3.238, 6.873], [0.798, 4.873, 12.809], [6.204, 2.887, 12.352], [5.298, 10.439, 6.191], [6.011, 5.116, 10.606], [7.088, 1.747, 11.676], [10.113, 4.796, 7.319], [2.876, 5.554, 7.025], [8.895, 7.682, 9.062], [7.022, 1.796, 10.073], [0.223, 3.758, 10.385], [3.918, 9.576, 11.074], [10.158, 9.016, 11.606], [0.713, 2.028, 12.839], [8.03, 8.326, 7.858], [3.338, 5.974, 11.203], [1.516, 6.285, 6.44], [5.615, 10.343, 14.746], [10.06, 1.396, 11.907], [4.183, 9.732, 8.356], [6.814, 0.301, 12.332], [0.881, 2.665, 6.224], [4.234, 6.1, 6.301], [9.489, 8.736, 10.184], [2.656, 6.064, 14.714], [2.736, 0.434, 13.015], [2.411, 6.513, 10.035], [3.01, 3.944, 6.831], [10.464, 6.344, 6.98], [6.355, 4.455, 5.617], [4.367, 0.51, 7.394], [9.125, 5.432, 11.525], [0.126, 1.217, 10.402], [6.236, 6.282, 9.52], [2.219, 2.569, 7.143], [7.271, 3.165, 6.031], [0.362, 2.481, 9.423], [5.273, 7.64, 9.634], [9.401, 7.14, 5.974], [5.075, 1.674, 8.297], [6.261, 3.808, 16.0], [9.193, 10.316, 23.822], [1.812, 1.956, 18.174], [6.196, 9.116, 17.534], [5.693, 8.852, 22.428], [5.011, 3.152, 17.29], [2.193, 1.075, 22.242], [2.194, 3.601, 22.43], [7.444, 1.11, 24.198], [8.107, 3.197, 15.93], [4.966, 7.376, 15.05], [9.118, 4.045, 17.479], [7.442, 7.734, 22.718], [3.942, 6.36, 24.19], [9.452, 9.74, 16.806], [5.809, 1.648, 19.972], [2.194, 10.318, 23.823], [3.944, 9.168, 24.25], [9.191, 1.07, 22.239], [2.166, 8.359, 19.662], [0.497, 2.458, 20.628], [7.749, 6.932, 14.301], [7.832, 1.362, 16.478], [7.057, 7.375, 20.42], [7.898, 10.336, 17.714], [3.944, 1.11, 24.193], [2.194, 8.851, 22.431], [5.166, 6.427, 18.724], [5.694, 6.327, 22.237], [9.117, 6.897, 19.794], [3.943, 2.485, 22.723], [9.193, 3.596, 22.434], [5.693, 5.069, 23.819], [7.44, 3.92, 24.248], [3.942, 7.736, 22.72], [9.618, 10.239, 20.424], [7.442, 9.168, 24.245], [5.493, 8.664, 19.396], [8.045, 5.104, 20.07], [0.444, 3.917, 24.248], [7.46, 2.456, 20.712], [5.694, 10.319, 23.822], [9.195, 8.847, 22.43], [0.44, 6.358, 24.198], [2.074, 1.466, 20.077], [3.988, 7.958, 20.656], [9.197, 6.32, 22.237], [0.689, 9.023, 16.315], [2.188, 6.324, 22.24], [3.944, 3.919, 24.248], [3.917, 2.075, 20.558], [1.451, 4.509, 14.555], [0.443, 7.73, 22.724], [8.786, 8.895, 19.329], [6.103, 5.42, 20.321], [3.485, 1.934, 16.364], [0.444, 9.167, 24.25], [7.443, 6.361, 24.19], [1.103, 10.229, 20.114], [2.193, 5.068, 23.821], [7.442, 2.483, 22.724], [1.041, 8.405, 18.05], [5.92, 3.629, 19.036], [0.444, 2.482, 22.722], [5.693, 3.602, 22.428], [2.786, 3.169, 13.873], [6.532, 10.274, 19.908], [2.599, 6.552, 18.804], [5.696, 1.076, 22.241], [9.193, 5.067, 23.822], [0.441, 1.108, 24.194], [0.43, 5.441, 16.4], [0.316, 7.757, 20.624], [3.075, 2.589, 11.418], [8.841, 3.839, 14.333], [1.589, 0.383, 16.251], [10.008, 5.376, 17.574], [9.192, 3.274, 19.667], [3.649, 4.598, 17.751], [5.427, 1.3, 17.991], [8.65, 2.228, 12.012], [4.004, 4.978, 20.253], [9.373, 7.936, 12.635], [4.389, 4.298, 11.851], [3.69, 9.534, 18.732], [7.655, 4.568, 12.621], [1.956, 1.82, 16.63], [9.011, 1.023, 19.109], [10.017, 7.907, 14.985], [0.033, 5.227, 19.034], [4.42, 10.104, 16.513], [3.769, 5.622, 18.887], [8.826, 8.064, 14.064], [1.108, 2.865, 15.956], [9.058, 6.588, 17.733], [8.054, 9.391, 14.276]]}, "notes_on_the_results": {"known_limit": "Where our DFT code holds a lanthanide's 4f shell in the core, it uses pslibrary's PAW files with an added f projector. That projector was set by agreement with VASP, so a repeat in VASP isn't wholly independent. "}, "run_times": ["melt and quench of 2 cells with the learned potential PET-MAD, 64 runs (168 atoms): 2,572 to 6,268 s each on 4 vCPUs (AMD EPYC, Intel Xeon).", "r²SCAN relaxation in our DFT code, 128 runs (168 atoms): 143 to 1,090 s each on 16 vCPUs (AMD EPYC, Intel Xeon).", "HSE06 single point in our DFT code, 4 runs (168 atoms): 658 to 1,428 s each on 16 vCPUs (AMD EPYC, Intel Xeon)."]}